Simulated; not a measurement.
{"formula": "LaIr2P2", "space_group": "I4/mmm", "property": "plasma frequency and Fermi velocity", "method": {"name": "r²SCAN", "program": "The DFT code and BoltzTraP2 26.3.1", "known_error": "In our tests on 28 metals, its plasma frequencies missed the measured ones by 13% in the median and were mostly too high, most of all in the magnets Fe and FeSn, at 1.7 and 2.6 times the measured."}, "notes": ["BoltzTraP2 interpolated the bands from 528 irreducible k-points. The sums over the Fermi surface are at 300 K, without spin–orbit coupling. The plasma frequency is Drude's, unscreened. All electrons are taken to have one mean free path λ, which isn't calculated. Correlations that make electrons heavier are left out."], "caution": "The crystal's structure or ground state is in some doubt; see the notes after the results.", "values": {"plasma_frequency_eV": 5.64, "rms_fermi_velocity_1e5_m_per_s": 7.83, "resistivity_times_mean_free_path_1e-16_ohm_m2": 12.7, "lowest_plasma_frequency_eV": 4.55, "highest_plasma_frequency_eV": 6.1, "resistivity_times_mean_free_path_along_best_axis_1e-16_ohm_m2": 11.8, "resistivity_times_mean_free_path_along_worst_axis_1e-16_ohm_m2": 15.3}, "structure": {"cell": {"a": 4.375, "c": 9.238}, "sites": [["La", "2a", 0, 0, 0], ["Ir", "4e", 0, 0, 0.3517], ["P", "4d", 0, 0.5, 0.25]], "relaxed_in": "r²SCAN", "starting_structure": "a calculated one from the Alexandria database"}, "ground_state": {"method": "r²SCAN", "program": "dft", "energy_above_hull_meV_per_atom": 71, "magnetic_order": "none"}, "notes_on_the_results": {"notes": ["The plasma frequency is 6.10 eV in the ab plane and 4.55 along c, with a root mean square of 5.64. On their own k-mesh, these sums have 0.35 states per eV and atom at the Fermi level.", "The resistivity times λ is 11.8 × 10⁻¹⁶ Ω m² in the ab plane and 15.3 along c, with a harmonic mean of 12.7.", "The remaining notes are on the crystal's structure and ground state.", "The crystal lies 71 meV per atom above another structure of this formula, one from our own calculations in space group C2."]}, "run_times": {"this_property": ["r²SCAN single point with band energies, 4 runs (5 atoms, 600 k-points): from 6 s (bands at 89 k-points) to 16 s (bands at 320 k-points) on 4 vCPUs (AMD EPYC), summing to 44 s.", "r²SCAN single point with band energies (5 atoms, 600 k-points, bands at 528 k-points): 7 s on 16 vCPUs (AMD EPYC).", "BoltzTraP2, band interpolation and Boltzmann transport, 3 runs (5 atoms, 5 bands): from 11 s (89 irreducible k-points) to 11 s (528 irreducible k-points) on 4 vCPUs (AMD EPYC), summing to 33 s.", "Together these used 7.0 vCPU-minutes."]}}